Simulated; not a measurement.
{"formula": "C10H9N3O4", "space_group": "P-1", "property": "effective masses", "method": {"name": "r²SCAN+rVV10 without spin–orbit coupling or phonons, as the bare bands' conductivity masses, averaged over each edge's carriers at 300 K", "program": "The DFT code and BoltzTraP2 26.3.1"}, "notes": ["A carrier's mass is the harmonic mean over directions.", "The distance to the next band is the least at one k-point, among the states within 0.1 eV of the edge.", "Values are capped at 50 mₑ. A heavier mass is only rough, and the interpolation's noise can make it far too light.", "Coordinates of k are in the reciprocal axes of the conventional cell.", "The remaining notes are on the crystal's structure and ground state.", "In a crystal of molecules, the gap in r²SCAN+rVV10 was typically 35 to 45% narrower than by G₀W₀ in our tests."], "values": {"electron_mass_mₑ": 6.3, "electron_masses_by_direction_mₑ": {"at 4° from a": 2.4, "at 7° from b": 19, "at 4° from the normal to the ab plane": "over 50"}, "electron_density_of_states_mass_mₑ": 6.7, "effective_density_of_conduction_states_at_300_K_per_cm3": 4.3e+20, "conduction_bottom_at": "zone-boundary point k = (0.5, −0.5, 0)", "distance_to_the_next_conduction_band_eV": 0.02, "hole_mass_mₑ": 9.6, "hole_masses_by_direction_mₑ": {"at 12° from [1−10]": 5.1, "at 15° from the normal to the ab plane": 11, "at 20° from [110]": 46}, "hole_density_of_states_mass_mₑ": 12, "effective_density_of_valence_states_at_300_K_per_cm3": 1e+21, "valence_top_at": "zone-boundary point k = (0, 0, 0.5)", "distance_to_the_next_valence_band_eV": 0.0}, "structure": {"cell": {"a": 5.871, "b": 7.123, "c": 11.787, "alpha": 103.31, "beta": 101.07, "gamma": 91.06}, "sites": [["C", "2i", 0.0822, 0.338, 0.0921], ["C", "2i", 0.1578, 0.8536, 0.0585], ["C", "2i", 0.1861, 0.3043, 0.9962], ["C", "2i", 0.2742, 0.827, 0.4867], ["C", "2i", 0.2845, 0.3182, 0.4842], ["C", "2i", 0.3018, 0.9129, 0.7093], ["C", "2i", 0.3651, 0.7492, 0.3875], ["C", "2i", 0.3789, 0.241, 0.3862], ["C", "2i", 0.4005, 0.831, 0.6004], ["C", "2i", 0.4159, 0.3232, 0.5964], ["H", "2i", 0.07, 0.119, 0.8184], ["H", "2i", 0.1388, 0.4256, 0.1808], ["H", "2i", 0.1051, 0.8857, 0.4751], ["H", "2i", 0.1141, 0.3746, 0.4743], ["H", "2i", 0.2433, 0.7861, 0.8893], ["H", "2i", 0.2687, 0.7447, 0.2989], ["H", "2i", 0.3066, 0.949, 0.1098], ["H", "2i", 0.2816, 0.2345, 0.2974], ["H", "2i", 0.3524, 0.3554, 0.9859], ["O", "2i", 0.1281, 0.013, 0.6961], ["O", "2i", 0.1329, 0.4801, 0.6857], ["O", "2i", 0.4015, 0.8757, 0.8056], ["O", "2i", 0.4375, 0.4085, 0.7995], ["N", "2i", 0.0328, 0.1862, 0.9034], ["N", "2i", 0.1319, 0.7615, 0.9443], ["N", "2i", 0.3222, 0.4092, 0.7008]], "relaxed_in": "r²SCAN+rVV10", "starting_structure": "a measured one from the Crystallography Open Database"}, "ground_state": {"method": "r²SCAN+rVV10", "program": "dft", "energy_above_hull_meV_per_atom": 316, "magnetic_order": "none"}, "notes_on_the_results": {"notes": ["Electrons, whose edge lies at the zone-boundary point k = (0.5, −0.5, 0): 2.44 mₑ at 4° from a, 19.2 at 7° from b and 59 at 4° from the normal to the ab plane, with a harmonic mean of 6.28. Their density-of-states mass, with all bands and valleys, is 6.68 mₑ. At the edge's own wavevector, the next band lies 0.17 eV higher. Among the states within 0.1 eV of the edge, that vertical distance falls to about 0.02 eV.", "The valence band comes within 0.02 eV of its top at the zone-boundary point k = (0.5, −0.5, 0) too.", "The remaining notes are on the crystal's structure and ground state.", "Its volume ends 8% smaller than in the measured structure from which it began. The calculation leaves out thermal and zero-point expansion."], "on_the_method": {"known_error": "We have no test on crystals of molecules or on bands as narrow as its electrons' and holes', whose masses depend strongly on the functional, and whose real carriers often hop as small polarons."}}, "run_times": {"this_property": ["r²SCAN+rVV10 single point with band energies, 5 runs (52 atoms, 24 k-points): from 14 s (bands at 61 k-points) to 47 s (bands at 320 k-points) on 16 vCPUs (AMD EPYC), summing to 2.3 min.", "BoltzTraP2, band interpolation and Boltzmann transport (52 atoms, 8 bands, 489 irreducible k-points): 6 s on 4 vCPUs (Intel Xeon).", "Together these used 38 vCPU-minutes."]}}